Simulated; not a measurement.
{"formula": "VO(PO4)", "space_group": "P4/n", "property": "one free layer's structure and bands, and the energy to peel it off the crystal", "method": {"name": "r²SCAN+rVV10, with HSE06 for the gap that is marked so", "program": "dft", "known_error": "In our tests its exfoliation energies lay within the wide scatter of measurements for three crystals and 35% under the one measurement for a fourth, the gaps of 11 monolayers were on average a fifth narrower than tunnelling spectra give on a substrate (which itself narrows them), and the ionisation energies of three dichalcogenides were within 0.15 eV of the usual values on a substrate, so that with the narrow gaps their affinities came out 0.4 to 0.6 eV too large, while wide-gap BN's ionisation energy was 1.5 eV too small. Those tests were all without HSE06."}, "notes": ["Energies are for each Å² that the layer has in the crystal.", "Here k is in the reciprocal vectors of the layer's cell.", "The layer's values leave out spin–orbit coupling.", "The layer was relaxed with about 14 Å of vacuum between its images, keeping its symmetry, and wasn't tested for distortions or unstable vibrations. Its cell is converged to about 0.3% by its stress, with any steps made between relaxations in fixed cells.", "The space group and the ground state are the bulk crystal's, as are the sizes of the errors in the later notes, though their warnings about the method hold for the layer too.", "The remaining notes are on the crystal's structure and ground state.", "In our tests on thirteen oxides of pentavalent V, the gap in r²SCAN was from 13% narrower than the measured one to 30% wider, and more often wider."], "caution": "Some of these results are doubtful; see the notes after them.", "structure": {"free_layer": {"layer_group_in_its_standard_setting": "p4/n", "cell": {"a": 5.897, "b": 5.897, "gamma": 90.0}, "columns": ["element", "x", "y", "height_Å"], "atoms": [["V", 0.5, 0.5, -1.345], ["V", 0.0, 0.0, 1.345], ["P", 0.0, 0.5, 0.0], ["P", 0.5, 0.0, 0.0], ["O", 0.5, 0.5, -2.895], ["O", 0.1988, 0.5691, -0.895], ["O", 0.4309, 0.1988, -0.895], ["O", 0.5691, 0.8012, -0.895], ["O", 0.8012, 0.4309, -0.895], ["O", 0.0691, 0.3012, 0.895], ["O", 0.3012, 0.9309, 0.895], ["O", 0.6988, 0.0691, 0.895], ["O", 0.9309, 0.6988, 0.895], ["O", 0.0, 0.0, 2.895]], "relaxed_in": "r²SCAN+rVV10"}, "bulk_crystal": {"origin_choice": 2, "cell": {"a": 6.006, "c": 4.243}, "sites": [["V", "2c", 0.25, 0.25, 0.2957], ["P", "2a", 0.25, 0.75, 0], ["O", "2c", 0.25, 0.25, 0.667], ["O", "8g", 0.05, 0.6961, 0.7903]], "relaxed_in": "r²SCAN+rVV10", "starting_structure": "a calculated one from the Materials Project"}}, "values": {"exfoliation_energy_meV_per_Å2": 32.5, "exfoliation_energy_meV_per_atom": 84, "layer_band_gap_eV": 2.65, "layer_gap_is_direct": null, "layer_least_direct_gap_eV": 2.68, "layer_least_direct_gap_at": "Γ", "layer_band_gap_hse06_eV": 4.03, "layer_ionisation_energy_eV": 8.96, "layer_electron_affinity_eV": 6.31, "layer_magnetic_order": "none", "layer_thickness_between_outermost_nuclei_Å": 5.79, "layer_strain_when_freed_percent": -1.8, "layer_spacing_in_the_crystal_Å": 4.24, "shortest_contact_between_layers_Å": 2.67}, "ground_state": {"method": "r²SCAN+rVV10", "program": "dft", "energy_above_hull_meV_per_atom": 0, "magnetic_order": "none"}, "notes_on_the_results": {"notes": ["The layer's gap comes out indirect, with its valence top at a point near k = (0.18, 0.36) and its conduction bottom at Γ, but by under 0.1 eV, too little for the method to settle.", "In HSE06, by the DFT code, at the same positions and without spin–orbit coupling, the layer's gap is 4.03 eV, direct or nearly so. The crystal's gap in HSE06 is 3.65 eV.", "The shortest contact between the crystal's layers is V–O, which may be partly a chemical bond, unlike those in the van der Waals crystals of our tests.", "The longer bonds between the layers would make the crystal count as three-dimensional if all were about 0.1 Å shorter, so calling it layered says little about how firmly the layers hold."]}, "run_times": {"this_property": ["r²SCAN+rVV10 single point, 3 runs (14 atoms): from 9 s (112 k-points) to 14 s (16 k-points, cell with vacuum) on 4 vCPUs, summing to 33 s.", "r²SCAN+rVV10 single point (14 atoms, 112 k-points): 6 s on 16 vCPUs (AMD EPYC).", "r²SCAN+rVV10 relaxation in a fixed cell, 3 runs (14 atoms, 16 k-points, cell with vacuum, 6 steps): 8 s each on 16 vCPUs (AMD EPYC), summing to 24 s.", "r²SCAN+rVV10 single point with band energies, 2 runs (14 atoms, 16 k-points, cell with vacuum): 8 s (bands at 35 k-points) and 9 s (bands at 24 k-points) on 16 vCPUs (AMD EPYC).", "HSE06 single point with band energies (14 atoms, 16 k-points, bands at 1 k-point, cell with vacuum): 16 s on 32 vCPUs (AMD EPYC).", "HSE06 single point with band energies (14 atoms, 54 k-points, bands at 4 k-points): 14 s on 16 vCPUs (AMD EPYC).", "Together these used 27 vCPU-minutes."]}}